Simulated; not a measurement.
{"formula": "Ni1.25Mg0.75V2O7", "space_group": "P2_1/c", "property": "random alloy", "of": {"alloy": "(Ni1-xMgx)2V2O7", "x": 0.375}, "method": {"name": "r²SCAN+U (U = 2.4 eV on Ni and 1 eV on V) on a special quasirandom cell of 88 atoms, at 0 K and without the entropy of mixing; the gap is HSE06's without spin–orbit coupling, from that cell's highest filled level to its lowest empty one", "program": "The DFT code, and icet 4.0 for the arrangement", "known_error": "In our tests on 44 magnetic insulators of 3d metals, HSE06 missed the measured gap, mostly an edge of absorption, by 0.7 eV on average, and was usually too wide."}, "notes": ["The gap is that of one small arrangement, whose outermost levels may lie on a few atoms, so it can differ in a larger cell.", "In our tests two codes' mixing energies differed by up to 1.3 meV per atom, which here would be 0.03 eV in the interaction parameter.", "r²SCAN+U can choose the wrong magnetic order for an end member, or give one to a crystal that really has none.", "The distances are means over each shared site's 6 nearest atoms.", "Mg is spread evenly over 2 kinds of site, though real atoms may prefer one.", "The formation energy is relative to hcp Mg, Ni's fitted energy, V's fitted energy and O₂'s fitted energy."], "values": {"band_gap_eV": 4.02, "mixing_energy_meV_per_atom": 0.1, "interaction_parameter_eV_per_shared_site": 0.001, "formation_energy_eV_per_atom": -2.251, "net_spin_moment_μB_per_atom": 0.0, "mean_sizes_of_spin_moments_in_atomic_spheres_μB": {"Ni": 1.69}, "density_g_per_cm3": 4.02, "volume_Å3_per_atom": 11.47, "volume_above_vegards_law_percent": -0.1, "mean_nearest_neighbour_distances_Å": {"Ni–O": 2.06, "Mg–O": 2.08}}, "structure": {"cell": {"a": 6.559, "b": 8.329, "c": 9.389, "beta": 100.16}, "sites": [[{"Ni": 0.625, "Mg": 0.375}, "4e", 0.1465, 0.1215, 0.4634], [{"Ni": 0.625, "Mg": 0.375}, "4e", 0.3044, 0.1123, 0.1799], ["V", "4e", 0.1941, 0.0192, 0.8133], ["V", "4e", 0.361, 0.7411, 0.0313], ["O", "4e", 0.0276, 0.0824, 0.2475], ["O", "4e", 0.1475, 0.621, 0.9939], ["O", "4e", 0.1698, 0.1309, 0.9596], ["O", "4e", 0.2548, 0.141, 0.6822], ["O", "4e", 0.3207, 0.6262, 0.652], ["O", "4e", 0.3951, 0.6301, 0.3765], ["O", "4e", 0.4283, 0.128, 0.3963]], "relaxed_in": "r²SCAN+U", "starting_structure": "one between the relaxed Ni2V2O7 and Mg2V2O7, both begun in the structure of Ni2V2O7, which is a measured one from the Crystallography Open Database"}, "ground_state": {"method": "r²SCAN+U", "program": "dft", "energy_above_hull_meV_per_atom": 0}, "notes_on_the_results": {"notes": ["The cell's spins were started in the antiferromagnetic order that was found for Ni2V2O7. No other start was tried, so a lower state may exist, and a real alloy's spins may be disordered. The mixing energy is taken from each end member's own lowest state, which for Mg2V2O7 has no moments.", "The search for the arrangement kept half of the Mg atoms on the sites of each direction of spin, as a random alloy has them on average. The cell is partly ordered, since its pairs' correlations miss a random alloy's by up to 0.56, so its mixing energy may differ from a random alloy's.", "The structure is the supercell's average, in Ni2V2O7's symmetry, and the atoms lie up to 0.04 Å from its sites. A learned potential took the relaxation's first steps, and DFT finished it."]}, "run_times": {"this_property": ["The learned potential PET-OMat, first guess at the structure, which DFT may not use, 2 runs (44 atoms): 14 to 20 s each on 4 vCPUs (AMD EPYC).", "r²SCAN+U single point, 3 runs (44 atoms, spin-polarised): from 74 s (24 k-points) to 4.3 min (72 k-points) on 4 vCPUs, summing to 8.6 min.", "r²SCAN+U single point, 57 runs: from 7 s (44 atoms, 24 k-points, light settings) to 13 min (88 atoms, 48 k-points, spin-polarised) on 16 vCPUs, summing to 39 min.", "r²SCAN+U relaxation, 2 runs (spin-polarised): 58 s (44 atoms, 24 k-points, 6 steps) and 3.2 min (88 atoms, 18 k-points, 5 steps) on 16 vCPUs (Intel Xeon).", "r²SCAN+U single point with band energies (44 atoms, 72 k-points, bands at 72 k-points, spin-polarised): 7 s on one H100 GPU.", "r²SCAN+U single point with band energies (44 atoms, 72 k-points, bands at 17 k-points, spin-polarised): 3.8 min on 4 vCPUs (AMD EPYC 9R45).", "r²SCAN+U single point with band energies, 3 runs (spin-polarised): from 63 s (44 atoms, 72 k-points, bands at 20 k-points) to 24 min (88 atoms, 48 k-points, bands at 37 k-points) on 16 vCPUs, summing to 32 min.", "r²SCAN+U single point, 2 runs (44 atoms): 18 s (72 k-points) and 19 s (24 k-points, spin-polarised) on 16 vCPUs (AMD EPYC).", "r²SCAN+U relaxation (44 atoms, 24 k-points, 6 steps): 25 s on 16 vCPUs (AMD EPYC).", "r²SCAN+U single point with band energies, 3 runs (44 atoms, 72 k-points): from 21 s (bands at 34 k-points) to 36 s (bands at 71 k-points) on 16 vCPUs (AMD EPYC), summing to 87 s.", "The learned potential PET-OMat, relaxations of the shaken end members, with the choice of their supercell (88 atoms): 72 s on 4 vCPUs (AMD EPYC).", "icet and the learned potential PET-OMat, search for a special quasirandom structure, and its relaxation to start DFT from, 2 runs (88 atoms): 74 to 81 s each on 4 vCPUs (AMD EPYC).", "HSE06 single point (88 atoms, 8 k-points, spin-polarised): 11 min on 32 vCPUs (Intel Xeon).", "Together these used 27 vCPU-hours and 7 s of an H100.", "Its runs, timed or not, include those on its pure end members."]}}